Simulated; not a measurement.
{"formula": "LaGaOS2", "space_group": "Pbcm", "property": "point defect", "of": {"defect": "Mn on Ga's site"}, "method": {"name": "r²SCAN supercell at one k-point, searched from several starting structures in PBEsol, corrected for its size, and set against HSE06's band edges", "program": "VASP 6.6.1, with our DFT code for the band edges and the permittivity, and pydefect 0.10.1 for the correction", "known_error": "Twenty-nine levels of Ti to Cu, nearly all in tetrahedral semiconductors, were 0.2 eV from measured ones on average, but both in gaps of over 3.5 eV were 0.8 too high; formation energies were 0.5 eV off for Schottky and Frenkel pairs, nearly all in halides, and a like calculation of neutral oxygen vacancies was 0.8 eV off."}, "notes": ["Charges from +4 to −2 were calculated, in a supercell of 80 atoms whose images lie 11.6 Å apart. There, at one mean-value k-point, away from Γ, VASP relaxed 46 defect structures with PBEsol, and then, with r²SCAN, the best at each charge that the defect held. A relaxation stops, often at its first step in the second functional, once it is predicted to gain under 4 meV more in the first or 8 meV in the second, and that gain is counted. One that runs out of steps may have up to 50 meV left. The size correction (after Kumagai and Oba) uses a static permittivity of 16 to 33 by axis.", "Only the nearest neighbours are listed, so longer bonds may be left out.", "The remaining notes are on the crystal's structure and ground state.", "A real form can lie above another if it is made at high pressure or temperature. DFT can also misrank two forms, as r²SCAN puts rutile above anatase, and hcp Co above bcc.", "The gap in r²SCAN is typically 20 to 30% too narrow, by our tests."], "caution": "Some of these results are doubtful; see the notes after them.", "structure": {"cell": {"a": 5.791, "b": 11.51, "c": 5.574}, "sites": [["La", "4d", 0.1501, 0.1075, 0.25], ["Ga", "4d", 0.4815, 0.8351, 0.25], ["O", "4c", 0.3758, 0.25, 0], ["S", "4d", 0.0999, 0.8452, 0.25], ["S", "4d", 0.3427, 0.5096, 0.25]], "relaxed_in": "r²SCAN", "starting_structure": "a calculated one from the Materials Project"}, "values": {"stable_charges": null, "transition_levels": null, "formation_energy_with_fermi_level_at_valence_band_top_eV": null, "formation_energy_with_fermi_level_in_mid_gap_eV": null}, "ground_state": {"method": "r²SCAN", "program": "our DFT code", "energy_above_hull_meV_per_atom": 13, "magnetic_order": "none"}, "notes_on_the_results": {"notes": ["The band edges are HSE06's, by our DFT code, 3.0 eV apart. Aligned by the mean electrostatic potential, HSE06's valence-band top lies 0.38 eV below r²SCAN's, and its conduction-band bottom 0.31 eV above r²SCAN's, whose gap is 2.36 eV with the supercell's settings. Unless it is said below, a deep level stays put while those edges move, so its depth changes by that edge's shift.", "The defect's levels aren't settled, since at a charge of +3 and 0 a run didn't finish or didn't settle.", "The study goes on without counting those runs of the defect, so none of the numbers below is settled. As the Fermi level rises through the gap, the defect's charge goes from +3 to +1, then −1. (+3/+1) lies 0.40 eV above the valence-band top and 2.64 eV below the conduction-band bottom. It takes more than one electron at once (negative U), and there the charge +2 lies 0.25 eV higher. (+1/−1) isn't settled: at a charge of 0, a state that holds its hole may be missing. Whatever that state's energy, the charges +1 and −1 cross 0.53 eV above the valence-band top and 2.51 eV below the conduction-band bottom, so the acceptor level is at least that deep. The charge of +1 may not be stable at all, since the state at a charge of 0 may lie lower.", "At a charge of +3, with three unpaired electrons and 88% of the atoms' spin on one Mn, it has 2 O at 1.86 to 1.91 Å and 3 S at 2.25 to 2.52 Å, where Ga had 2 O at 1.89 Å and 2 S at 2.21 to 2.25 Å, and lies 0.3 Å off the site, and 2 S atoms have moved 0.6 to 0.8 Å off their sites, and two S have formed a bond of 2.08 Å. At a charge of +1, with three unpaired electrons and 86% of the atoms' spin on one Mn, it has 2 O at 1.88 to 1.99 Å and 3 S at 2.22 to 2.51 Å, where Ga had 2 O at 1.89 Å and 2 S at 2.21 to 2.25 Å, and lies 0.4 Å off the site. At a charge of −1, with five unpaired electrons and 95% of the atoms' spin on one Mn, it has 2 O at 2.04 Å and 2 S at 2.32 to 2.37 Å, where Ga had 2 O at 1.89 Å and 2 S at 2.21 to 2.25 Å.", "Formation energy, not settled: −0.01 eV with the Fermi level in mid-gap (−0.35 eV at the valence-band top and −1.53 eV at the conduction-band bottom), under the conditions of growth that favour the defect most, with chemical potentials, counted from the elements at 0 K, of −2.12 eV for Mn and −1.95 eV for Ga, in equilibrium with solid La₂O₂S from the Materials Project, solid MnS from the Materials Project, solid La₂O₂(SO₄) from the Materials Project and solid La₃MnGaS₇ from the Materials Project. Where the energy is below zero, the defect would form until it had moved the Fermi level.", "At a charge of +3 the defect can capture an electron from the conduction-band bottom, which frees 2.39 eV. Its luminescence isn't settled, since its levels aren't, so these numbers are only for information. The atoms then move, by 11.8 amu^½ Å in mass-weighted distance, and give 0.62 eV to phonons, so the emission peaks at 1.77 eV. Of that relaxation, 0.21 eV is the correction for the cell's size, mostly for the ions' polarisation beyond it. The motion and its forces are only those within the cell. By the forces that set off that motion, the phonons' mean energy is 29 meV, and so the Huang–Rhys factor is 21. That makes the band 0.32 eV wide at half its height in the cold, and 0.44 eV at 300 K. The two states' parabolas cross 1.3 eV up, which is the classical barrier to capture without light. Any error in HSE06's gap passes into these energies. This capture is at the level (+3/+2), 0.65 eV above the valence-band top and 2.39 eV below the conduction-band bottom. That isn't among the levels above, since the state at a charge of +2 misses being stable by 0.25 eV where it comes nearest. In that state, with two unpaired electrons and 75% of the atoms' spin on one Mn, it has 2 O at 1.88 to 1.94 Å and 3 S at 2.20 to 2.55 Å, where Ga had 2 O at 1.89 Å and 2 S at 2.21 to 2.25 Å, and lies 0.3 Å off the site.", "At a charge of +3, +2 and 0 at least one starting structure didn't settle, or rearranged the whole cell, and is left out. Where Mn has a partly filled d or f shell, its levels are less sure, since r²SCAN misplaces such a shell. Much of the conduction-band bottom lies on La, whose 4f levels r²SCAN misplaces, so the defect's levels are less sure than usual.", "These further numbers aren't settled. By r²SCAN's own states, at +4, +3, +2, +1, 0, −1 and −2, (0/−1) lies 1.25 eV inside the valence band.", "The remaining notes are on the crystal's structure and ground state.", "The crystal lies 13 meV per atom above another structure of this formula, one built by analogy with a form of LaGaOSe₂, in space group Pca2_1."]}, "run_times": {"this_property": ["Our DFT code, r²SCAN single point (20 atoms, 24 k-points): 19 s on 4 vCPUs (Intel Xeon).", "Our DFT code, HSE06 single point with band energies (20 atoms, 24 k-points, bands at 3 k-points): 2.1 min on 16 vCPUs (AMD EPYC).", "Our DFT code, r²SCAN single point with band energies (20 atoms, 64 k-points, bands at 4 k-points): 35 s on 4 vCPUs (Intel Xeon).", "Our DFT code, r²SCAN DFPT Γ-point phonons, permittivity and Born charges with their ground state (20 atoms, 48 k-points, further k-points of its own for the field's response): 75 s on 16 vCPUs (AMD EPYC).", "pydefect, finite-size charge corrections, 46 runs: 1 to 3 s each on 4 vCPUs, summing to 2.0 min.", "Its runs, timed or not, include those on the perfect crystal, and any on an element, but not those behind its hull of competing phases."]}}